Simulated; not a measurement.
{"formula": "CaMg2TeO6", "space_group": "R3", "property": "lattice thermal conductivity", "of": {"temperature_K": 600}, "method": {"name": "the phonons' Boltzmann equation with three-phonon, four-phonon and isotope scattering, and wave-like tunnelling between branches, on forces from r²SCAN", "program": "The DFT code, phono3py 4.13 and FourPhonon 1.3, with our own scripts for the force constants", "known_error": "In our test of r²SCAN near 300 K on 44 crystals that are bonded in three dimensions, it lay typically 13% above single crystals' measured values and 50% above polycrystals', and one in ten was off by a factor of 2."}, "notes": ["Ca and Mg are ordered here on sites with like surroundings, over which a real sample may mix them at random. The conductivity is the ordered model's. Scattering by disorder is left out, so the disordered alloy's may be several times lower, above all where it mixes unlike masses.", "The conductivity is a mean over directions, for the perfect lattice as it is at 0 K, whether or not that survives to this temperature.", "The force constants were fitted to the forces in 142 randomly displaced supercells, with Born charges found by perturbation theory with r²SCAN.", "The strongest bonds set the cubic forces' share, which says little of a loosely held atom.", "The carriers' medians are weighted by the heat that each mode carries, and that of the free path needn't be the product of the other two. These medians follow whichever modes still carry the heat, so more scattering can raise them.", "Branches are counted from the lowest at each wavevector.", "The phonons' mesh has 1,089 wavevectors, and a listed mode's share of the heat is that of all its equivalent wavevectors together. The modes nearest Γ also stand for the longer waves that the mesh misses, so their shares, and those of the lowest frequencies, depend on the mesh.", "Tunnelling between branches is in the conductivity, and is left out of the shares of the heat and of the medians.", "An element's sites are numbered in the order in which the structure lists them.", "Wavevectors q are in the reciprocal axes of the conventional cell.", "The values leave out spin–orbit coupling.", "The remaining notes are on the crystal's structure and ground state.", "The gap in r²SCAN is typically 20 to 30% too narrow, by our tests."], "values": {"conductivity_W_per_m_K": 3.5, "conductivity_by_axis_W_per_m_K": {"a": 3.7, "b": 3.7, "c": 3.1}, "isotopically_pure_conductivity_W_per_m_K": 3.5, "conductivity_in_100_nm_grains_W_per_m_K": 2.8, "conductivity_by_axis_within_one_100_nm_grain_W_per_m_K": {"a": 3.0, "b": 3.0, "c": 2.5}, "frequency_below_which_heat_is_carried_in_100_nm_grains_cm-1": {"50%": 90, "90%": 228}, "percent_of_heat_by_the_lowest_three_branches_in_100_nm_grains": 81, "lattice_thermal_diffusivity_mm2_per_s": 1.1, "isochoric_heat_capacity_MJ_per_m3_K": 3.27, "heat_carriers": {"median_free_path_nm": 16, "median_speed_km_per_s": 3.8, "median_lifetime_ps": 3.5, "percent_of_heat_capacity_that_carries_half_the_heat": 0.58}, "frequency_below_which_heat_is_carried_cm-1": {"50%": 76, "90%": 199}, "percent_of_heat_by_frequency_cm-1": {"0 to 50": 30, "50 to 100": 37, "100 to 150": 19, "150 to 200": 5, "200 to 250": 3, "250 to 300": 2, "over 300": 5}, "percent_of_heat_by_branch": {"1": 24, "2": 32, "3": 30, "4": 2, "5": 2, "6": 2, "7 to 30": 8}, "modes_that_carry_the_most_heat": [{"branch": 3, "at": "q = (1/11, 0, 0)", "equivalent_wavevectors": 6, "frequency_cm-1": 49, "speed_km_per_s": 7.2, "lifetime_ps": 14, "percent_of_heat": 7.8}, {"branch": 2, "at": "q = (1/11, 0, 0)", "equivalent_wavevectors": 6, "frequency_cm-1": 30, "speed_km_per_s": 4.4, "lifetime_ps": 20, "percent_of_heat": 4.3}, {"branch": 1, "at": "q = (1/11, 0, 0)", "equivalent_wavevectors": 6, "frequency_cm-1": 23, "speed_km_per_s": 3.6, "lifetime_ps": 24, "percent_of_heat": 3.3}, {"branch": 3, "at": "q = (0, 0, 1/3)", "equivalent_wavevectors": 2, "frequency_cm-1": 54, "speed_km_per_s": 6.8, "lifetime_ps": 14, "percent_of_heat": 3.2}, {"branch": 2, "at": "q = (1/11, 0, 1/3)", "equivalent_wavevectors": 6, "frequency_cm-1": 43, "speed_km_per_s": 4.2, "lifetime_ps": 14, "percent_of_heat": 2.8}, {"branch": 2, "at": "q = (0, 1/11, 1/3)", "equivalent_wavevectors": 6, "frequency_cm-1": 43, "speed_km_per_s": 4.2, "lifetime_ps": 13, "percent_of_heat": 2.4}, {"branch": 1, "at": "q = (0, 1/11, 1/3)", "equivalent_wavevectors": 6, "frequency_cm-1": 39, "speed_km_per_s": 4.1, "lifetime_ps": 13, "percent_of_heat": 2.4}, {"branch": 3, "at": "q = (1/11, 0, 1/3)", "equivalent_wavevectors": 6, "frequency_cm-1": 71, "speed_km_per_s": 6.7, "lifetime_ps": 4.2, "percent_of_heat": 2.1}], "heat_capacity_weighted_anharmonic_linewidth_percent_of_frequency": 3.9, "cubic_forces_at_classical_thermal_displacements_percent_of_harmonic": 19, "four_phonon_percent_of_heat_carrying_phonons_scattering": 7, "tunnelling_percent_of_conductivity": 17}, "structure": {"cell": {"a": 5.295, "c": 14.387}, "sites": [["Ca", "3a", 0, 0, 0], ["Mg", "3a", 0, 0, 0.2115], ["Mg", "3a", 0, 0, 0.7214], ["Te", "3a", 0, 0, 0.5185], ["O", "9b", 0.0248, 0.3436, 0.1175], ["O", "9b", 0.0714, 0.7004, 0.272]], "relaxed_in": "r²SCAN", "starting_structure": "a calculated one from the Alexandria database"}, "ground_state": {"method": "r²SCAN", "program": "dft", "energy_above_hull_meV_per_atom": 49, "magnetic_order": "none"}, "notes_on_the_results": {"notes": ["The conductivity would be 7% higher without four-phonon scattering, and unchanged in the relaxation-time approximation.", "Our own correction for the longest sound waves, which phono3py's mesh samples poorly, gives 12% of the conductivity.", "The grains' walls are taken to scatter every phonon. The conductivity in grains includes 0.60 W/(m K) of tunnelling, which was calculated again with the walls' scattering added to the modes' widths. The values by axis within one grain include tunnelling.", "Tunnelling isn't calculated again for the mean values without four-phonon scattering and with one isotope of each element, but is held at 0.60 W/(m K).", "By the fitted force constants, the lowest optical mode at Γ is 183 cm⁻¹, moving the atoms mostly along c, with 54% of its kinetic energy on Ca, 19% on Mg (16% on Mg1), 16% on O (14% on O2) and 11% on Te; and the lowest mode of the waves that double the cell, at q = (1/2, 0, 1/2), is 99 cm⁻¹, with 39% of its kinetic energy on Te, 38% on O (25% on O2 and 13% on O1), 13% on Ca and 11% on Mg. A mode can be low because its atoms are heavy, so these shares needn't show which atom is held most loosely.", "A separate calculation of its harmonic spectrum, by frozen waves, found no imaginary mode at its own wavevectors."]}, "run_times": {"this_property": ["Drawing of randomly displaced supercells: 2 s on 4 vCPUs (AMD EPYC).", "r²SCAN single point, 144 runs: from 9 s (40 atoms, 9 k-points) to 29 s (50 atoms, 9 k-points) on 4 vCPUs (AMD EPYC), summing to 42 min.", "r²SCAN single point, 2 runs (50 atoms, 12 k-points): 11 to 13 s each on 16 vCPUs (AMD EPYC).", "r²SCAN DFPT permittivity and Born charges with their ground state (10 atoms, 98 k-points, further k-points of its own for the field's response): 9 s on 16 vCPUs (AMD EPYC).", "phono3py and FourPhonon, phonon Boltzmann transport with three-phonon scattering and randomly sampled four-phonon processes, after a fit of force constants to given forces (10 atoms, 1,089 three-phonon q-points): 4.3 min on 16 vCPUs (AMD EPYC).", "Together these used 4.1 vCPU-hours."]}}